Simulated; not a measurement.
{"formula": "CaYAgAu", "space_group": "F-43m", "property": "optical response and colour of a metal", "method": {"name": "r²SCAN", "program": "dft", "known_error": "In our tests on 21 metals, its reflectance near 633 nm missed the measured one by 4 percentage points in the median, but by 19 to 28 in copper, TiN and AuAl₂, and in an earlier test by 38 in VN."}, "notes": ["The spectrum is that of independent particles, without local fields or spin–orbit coupling. The free electrons' damping isn't calculated, but taken as 0.1 eV. The transitions between bands are smeared by 0.1 eV, and their lifetimes, which would smooth peaks and dips, are left out.", "A reflectance is a flat surface's at normal incidence, and the colour is that of its mirror reflection in daylight. They and ε are means over polarisations. The film is free-standing and has that mean ε, and the sunlight is AM1.5G. The sphere is far smaller than the wavelength, and a value for a range is a mean over photon energy. The dip is the lowest clear local minimum from 390 to 750 nm, and its place is only rough.", "r²SCAN puts the filled d bands of Ag and Au too high, so any transitions from them begin too low, in a true metal by some tenths of an eV.", "The lowest plasmon is taken as the first energy at which ε₁ rises through zero with an ε₂ under 2, or under 5 if that zero is sharp. The strongest peak of energy loss can lie far higher. Over 8 eV ε₁ often grazes zero, so the plasmon can be many eV wide, and another zero could have counted. Its energy hasn't been tested against measurement."], "values": {"unscreened_plasma_energy_of_free_electrons_eV": 5.6, "lowest_plasmon_eV": 11.26, "interband_onset_eV": null, "reflectance_percent": {"450 nm": 35, "550 nm": 31, "633 nm": 57, "650 nm": 62}, "permittivity_at_633_nm": {"ε1": -3.9, "ε2": 3.9}, "dip_in_reflectance": {"wavelength_nm": 540, "reflectance_percent": 30}, "interband_ε2": {"0.5 eV": 75, "0.75 eV": 21, "1 eV": 8.8, "1.25 eV": 4.7, "1.5 eV": 3.9, "2 eV": 3.6, "3 eV": 6.0, "5 eV": 6.6}, "plasmonic_quality_−ε1/ε2_at_633_nm": 1.0, "colour_CIELAB": {"L*": 67, "a*": 17, "b*": 3, "C*": 17}, "sunlight_absorbed_by_an_opaque_piece_percent": 34, "daylight_through_a_10_nm_film_percent": 60, "absorption_of_a_small_sphere_in_water_um2_per_um3": {"400 to 700 nm": 37, "700 to 1350 nm": 6.2}, "mean_interband_ε2_from_800_to_2500_nm": 16}, "structure": {"cell": {"a": 7.207}, "sites": [["Ca", "4a", 0, 0, 0], ["Y", "4b", 0.5, 0.5, 0.5], ["Ag", "4c", 0.25, 0.25, 0.25], ["Au", "4d", 0.75, 0.75, 0.75]], "relaxed_in": "r²SCAN", "starting_structure": "a calculated one from the Alexandria database"}, "ground_state": {"method": "r²SCAN", "program": "dft", "energy_above_hull_meV_per_atom": 50, "magnetic_order": "none"}, "notes_on_the_results": {"notes": ["The mean ε₁ first rises through zero at 2.26 eV, but with an ε₂ of 4.8 that is too damped to count as a plasmon. With such a loss a zero counts only if its width is under a fifth of its energy, and this one's width is 0.92 eV. The lowest zero that is sharp, or has little loss, is the plasmon at 11.26 eV.", "Up to 8 eV, the mean ε₂ of the transitions between bands has local peaks of 6.8 at 2.6 eV and 6.2 at 6.8 eV. It is already over 1 at 0.3 eV, the lowest energy that is looked at, so no onset is given. A clear window, in which it stays under 1 just above the plasmon, is looked for only where the plasmon lies under 5 eV.", "Between 0.5 and 5 eV, a small sphere of it in water absorbs with its most prominent peak at 1.99 eV, where its cross-section for each volume is 54 μm² per μm³ and ε is −3.5 + 3.9i. The sphere's plasmon needs ε₁ near −3.5 and a small ε₂."]}, "run_times": {"this_property": ["r²SCAN single point with independent-particle optics (4 atoms, 9×9×9 k-mesh, 68 bands, k·p interpolation between the k-points): 25 s on 4 vCPUs (AMD EPYC)."]}}